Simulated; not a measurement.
{"formula": "HfTiRu", "space_group": "Imma", "property": "Mössbauer parameters", "of": {"nucleus": "99Ru"}, "method": {"name": "r²SCAN", "program": "dft", "known_error": "In our tests its isomer shifts missed 11 measured ones by 0.06 mm/s on average, of a range of 1.9."}, "notes": ["The parameters are for atoms at rest. Velocities are for the γ ray of 89.4 keV. The coupling is eQVzz, for the excited level's tabulated quadrupole moment Q of +231 mb (Stone, IAEA, INDC(NDS)-0833, 2021).", "The isomer shift is against Ru metal, from the density at the nucleus by a straight line that is fitted to the measured shifts of 11 sites. Four of those are complex ions, which we calculated in salts of our own choice. We haven't compared this nucleus's calculated couplings with measured ones.", "Spin–orbit coupling is left out, which can move the gradients at and beside Hf. In our tests it moved some heavy elements' by next to nothing, and Bi's in Bi₂Se₃ by over half."], "structure": {"cell": {"a": 5.421, "b": 5.427, "c": 6.972}, "sites": [["Hf", "4e", 0, 0.25, 0.6344], ["Ti", "4c", 0.25, 0.25, 0.25], ["Ru", "4a", 0, 0, 0]], "relaxed_in": "r²SCAN", "starting_structure": "a calculated one from the Alexandria database"}, "values": {"sites": {"Ru": {"isomer_shift_mm_per_s": 0.19, "quadrupole_coupling_mm_per_s": -0.85, "Vzz_1e21_V_per_m2": -11.0, "asymmetry": 0.05, "Vzz_axis": "at 78° to its shortest bond (to Ti)"}}}, "ground_state": {"method": "r²SCAN", "program": "dft", "energy_above_hull_meV_per_atom": 69, "magnetic_order": "none"}, "notes_on_the_results": {"notes": ["By Löwdin's projections, Ru's d orbitals hold 7.39 electrons, and dxy + dx²−y² − (dxz + dyz)/2 − dz² is +0.07, with z along the axis of Vzz. These counts move charge from anions to cations, so they compare only between sites with like neighbours, and to about 0.03 electron. A positive imbalance makes Vzz more positive, but uneven p orbitals, which aren't counted, often outweigh it."]}, "run_times": {"this_property": ["r²SCAN single point with electric field gradients (6 atoms, 16×16×16 k-mesh): 27 s on 16 vCPUs (Intel Xeon).", "r²SCAN single point with electric field gradients (6 atoms, 12×12×12 k-mesh): 53 s on 4 vCPUs (Intel Xeon).", "r²SCAN single point (6 atoms, 10×10×10 k-mesh): 52 s on 4 vCPUs (Intel Xeon).", "Together these used 14 vCPU-minutes."]}}